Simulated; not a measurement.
{"formula": "Sr2NiCu3Si2", "space_group": "P3m1", "property": "Bader charges", "method": {"name": "r²SCAN, with Bader's analysis of the density", "program": "our DFT code", "known_error": "In our tests on over 100 crystals, our DFT code's and VASP's mean charges of an element differed by 0.01 e in the median, and by about 0.3 e at most, in perchlorates, where our DFT code's match a calculation with all the electrons."}, "notes": ["Sites are numbered by element in the order of the structure's list, and are given only where an element's atoms differ by 0.05 e or more.", "A Bader charge is not an oxidation state: in a salt it's usually smaller, and in an alloy it also counts how the atoms share the space.", "Our own script averages the atoms' charges, and gives any maximum of the density on a bond between two like atoms of a non-metal or metalloid to those atoms.", "Electrons between the atoms, as in an electride, count as an atom's unless the density has a maximum there."], "structure": {"cell": {"a": 4.09, "c": 10.602}, "sites": [["Sr", "1a", 0, 0, 0], ["Sr", "1b", "1/3", "2/3", 0.4932], ["Ni", "1a", 0, 0, 0.2785], ["Cu", "1a", 0, 0, 0.7133], ["Cu", "1b", "1/3", "2/3", 0.2105], ["Cu", "1b", "1/3", "2/3", 0.7828], ["Si", "1c", "2/3", "1/3", 0.2575], ["Si", "1c", "2/3", "1/3", 0.7488]], "relaxed_in": "r²SCAN", "starting_structure": "a calculated one from the Open Quantum Materials Database"}, "values": {"mean_charges_e": {"Sr": 1.35, "Ni": -0.62, "Cu": -0.42, "Si": -0.4}, "charges_of_unlike_sites_e": {"Si1": -0.35, "Si2": -0.46}, "mean_basin_volumes_Å3": {"Sr": 20.4, "Ni": 17.6, "Cu": 17.2, "Si": 21.8}}, "ground_state": {"method": "r²SCAN", "program": "our DFT code", "energy_above_hull_meV_per_atom": 6, "magnetic_order": "none"}, "run_times": {"this_property": ["Our DFT code, r²SCAN single point with Bader charges (8 atoms, 576 k-points): 26 s on 4 vCPUs (AMD EPYC)."]}}